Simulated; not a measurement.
{"formula": "Pd8AuBi2", "space_group": "Imm2", "property": "Bader charges", "method": {"name": "r²SCAN, with Bader's analysis of the density", "program": "our DFT code", "known_error": "In our tests on over 100 crystals, our DFT code's and VASP's mean charges of an element differed by 0.01 e in the median, and by about 0.3 e at most, in perchlorates, where our DFT code's match a calculation with all the electrons."}, "notes": ["Sites are numbered by element in the order of the structure's list, and are given only where an element's atoms differ by 0.05 e or more.", "A Bader charge is not an oxidation state: in a salt it's usually smaller, and in an alloy it also counts how the atoms share the space.", "Our own script averages the atoms' charges, and gives any maximum of the density on a bond between two like atoms of a non-metal or metalloid to those atoms.", "Electrons between the atoms, as in an electride, count as an atom's unless the density has a maximum there.", "The values leave out spin–orbit coupling."], "values": {"mean_charges_e": {"Pd": -0.14, "Au": -0.21, "Bi": 0.66}, "charges_of_unlike_sites_e": {"Pd1": -0.18, "Pd2": -0.11, "Pd3": -0.12, "Pd4": -0.2, "Pd5": -0.08}, "mean_basin_volumes_Å3": {"Pd": 16.5, "Au": 19.8, "Bi": 19.5}}, "structure": {"cell": {"a": 4.408, "b": 12.781, "c": 6.773}, "sites": [["Pd", "2a", 0, 0, 0], ["Pd", "2b", 0, 0.5, 0.2104], ["Pd", "4d", 0, 0.1556, 0.7066], ["Pd", "4d", 0, 0.1929, 0.2189], ["Pd", "4d", 0, 0.3523, 0.9354], ["Au", "2a", 0, 0, 0.4203], ["Bi", "4d", 0, 0.3483, 0.4945]], "relaxed_in": "r²SCAN", "starting_structure": "a calculated one from the Alexandria database"}, "ground_state": {"method": "r²SCAN", "program": "our DFT code", "energy_above_hull_meV_per_atom": 60, "magnetic_order": "none"}, "notes_on_the_results": {"notes": ["The remaining notes are on the crystal's structure and ground state.", "Another structure of this formula, one from Alexandria in space group C2/m, lies 26 meV per atom below the crystal."]}, "run_times": {"this_property": ["Our DFT code, r²SCAN single point with Bader charges (11 atoms, 480 k-points): 2.2 min on 4 vCPUs (Intel Xeon)."]}}